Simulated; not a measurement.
{"formula": "AsO2", "space_group": "Pnma", "property": "lattice thermal conductivity", "of": {"temperature_K": 600}, "method": {"name": "the phonons' Boltzmann equation with three-phonon, four-phonon and isotope scattering, and wave-like tunnelling between branches, on forces from r²SCAN+rVV10", "program": "Our DFT code, phono3py 4.13 and FourPhonon 1.3, with our own scripts for the force constants", "known_error": "Our test against measurement left out runs that failed such a check."}, "notes": ["An element's sites are numbered in the order in which the structure lists them.", "Wavevectors q are in the reciprocal axes of the conventional cell.", "The remaining notes are on the crystal's structure and ground state.", "The gap in r²SCAN+rVV10 is typically 20 to 30% too narrow, by our tests."], "caution": "Some of these results are doubtful; see the notes after them.", "values": {"conductivity_W_per_m_K": null}, "structure": {"cell": {"a": 8.458, "b": 5.242, "c": 7.251}, "sites": [["As", "4c", 0.0722, 0.25, 0.1731], ["As", "4c", 0.2665, 0.25, 0.8044], ["O", "4c", 0.2495, 0.25, 0.0555], ["O", "4c", 0.4069, 0.25, 0.4434], ["O", "8d", 0.0846, 0.5045, 0.321]], "relaxed_in": "r²SCAN+rVV10", "starting_structure": "a measured one from the Crystallography Open Database"}, "ground_state": {"method": "r²SCAN+rVV10", "program": "our DFT code", "energy_above_hull_meV_per_atom": 0, "magnetic_order": "none"}, "notes_on_the_results": {"notes": ["The conductivity isn't settled, since much of the heat would pass by tunnelling between modes, which this method overestimates in a crystal of weakly bound layers, chains or molecules.", "The solution itself came to 1.47 W/(m K), as a mean over directions. That and the figures below may be far off, and count as no values. The force constants were fitted to the forces in 58 randomly displaced supercells, with Born charges found by perturbation theory in our DFT code with r²SCAN.", "By direction, the solution came to 1.07 W/(m K) along a, 2.18 along b and 1.17 along c. The lowest isn't settled, since much of it is tunnelling between modes, which this method overestimates across weakly bound layers or chains.", "The heat capacity is 2.79 MJ/(m³ K). In displacements as large as classical thermal motion's, the cubic forces are 22% of the harmonic ones. The strongest bonds set that figure, which says little of a loosely held atom. Over all the modes, most of which carry little heat, the phonons' widths are on average 5.8% of their frequencies, and would be 3.8% without four-phonon scattering. Four-phonon collisions make 29% of the scattering of those that carry the heat.", "Half of the heat is carried by phonons below 64 cm⁻¹, and nine tenths below 527, in a spectrum that reaches 960 and whose widest gap runs from 368 to 489. Half is carried by free paths of over 3.4 nm, in modes that hold 2.4% of the heat capacity. Half is carried by phonons that are faster than 2.1 km/s, and half by those that live longer than 1.5 ps. These medians follow whichever modes still carry the heat, so more scattering can raise them.", "By frequency, in steps of 100 cm⁻¹ from zero, the shares of the heat are 63, 17, 6, 3, 0, 3, 1 and 3%, with 4% above 800. By branch, counted from the lowest at each wavevector, the first 6 carry 14, 18, 15, 4, 3 and 3%, and the other 66 together 43%.", "These are the 8 modes with the largest shares of the heat on this mesh of 225 wavevectors, each with its number of equivalent wavevectors, its frequency, speed and lifetime, and their joint share: branch 3 at q = (1/5, 0, 0), ×2, 25 cm⁻¹, 3.1 km/s, 19 ps, 3.7%; branch 2 at q = (1/5, 0, 0), ×2, 21 cm⁻¹, 2.6 km/s, 20 ps, 2.7%; branch 2 at q = (0, 0, 1/5), ×2, 24 cm⁻¹, 2.5 km/s, 14 ps, 2.1%; branch 2 at q = (1/5, 0, 1/5), ×4, 25 cm⁻¹, 2.1 km/s, 12 ps, 2.0%; branch 3 at q = (0, 0, 1/5), ×2, 34 cm⁻¹, 3.3 km/s, 7.5 ps, 2.0%; branch 3 at q = (1/5, 1/9, 0), ×4, 45 cm⁻¹, 4.1 km/s, 3.3 ps, 1.9%; branch 1 at q = (1/5, 1/9, 0), ×4, 25 cm⁻¹, 2.5 km/s, 9.3 ps, 1.9%; branch 3 at q = (1/5, 0, 1/5), ×4, 46 cm⁻¹, 3.3 km/s, 4.5 ps, 1.9%. The modes nearest Γ also stand for the longer waves that the mesh misses, so their shares, and those of the lowest frequencies, depend on the mesh. The four-phonon rates are sampled at random, so the lifetime and share of a mode that is scattered mostly that way can be far off.", "It would be 35% higher without four-phonon scattering, the same with one isotope of each element, and the same by relaxation times, which treat every collision as resisting the flow. Tunnelling between modes gives 31% of it, or 0.46 W/(m K), which is left out of the shares of the heat above. Our own correction for the longest sound waves, which phono3py's mesh samples poorly, gives 8% of the conductivity. In grains of 100 nm, whose walls scatter every phonon, it is 1.38 W/(m K), or 94% as much. Of the heat in those grains, tunnelling aside, half is carried below 73 cm⁻¹ and nine tenths below 542, and the lowest three branches carry 43%. Tunnelling isn't calculated again for the mean values without four-phonon scattering, with one isotope of each element and in grains, but is held at 0.46 W/(m K).", "By the fitted force constants, the lowest optical mode at Γ is 48 cm⁻¹, moving the atoms mostly along b, with 80% of its kinetic energy on As (44% on As2 and 36% on As1) and 20% on O (12% on O3); and the lowest mode of the waves that double the cell, at q = (1/2, 0, 0), is 33 cm⁻¹, moving the atoms mostly along b, with 74% of its kinetic energy on As (39% on As2 and 35% on As1) and 26% on O (15% on O3). Under 40 cm⁻¹ the fit can be off by tens of cm⁻¹, and can hide a weak instability.", "At 600 K its phonons are strongly damped. Heat then also shifts their frequencies, which is left out, and can change the value by a third or more.", "A separate calculation of its harmonic spectrum, by frozen waves, found no imaginary mode at its own wavevectors.", "The remaining notes are on the crystal's structure and ground state.", "Only estimates put some other structures of this formula higher, so one may still be lower. They rest partly on a stored DFT result in ABINIT's r²SCAN, shifted by a fit to the scale of our DFT code's r²SCAN+rVV10, and partly on structures that a learned potential relaxed, and DFT didn't."]}, "run_times": {"this_property": ["Drawing of randomly displaced supercells: 3 s on 4 vCPUs (AMD EPYC).", "Our DFT code, r²SCAN+rVV10 single point, 62 runs: from 8 s (72 atoms, 4 k-points) to 41 s (120 atoms, 6 k-points) on 16 vCPUs (AMD EPYC), summing to 16 min.", "Our DFT code, r²SCAN DFPT permittivity and Born charges with their ground state (24 atoms, 36 k-points, further k-points of its own for the field's response): 20 s on 16 vCPUs (AMD EPYC).", "phono3py and FourPhonon, phonon Boltzmann transport with three-phonon scattering and randomly sampled four-phonon processes, after a fit of force constants to given forces (24 atoms, 225 three-phonon q-points): 4.2 min on 16 vCPUs (AMD EPYC).", "Together these used 5.4 vCPU-hours."]}}